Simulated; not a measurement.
{"formula": "K3MoF6", "space_group": "Fm-3m", "property": "lattice thermal conductivity", "of": {"temperature_K": 300}, "method": {"name": "harmonic phonons by finite displacements in r²SCAN+U", "program": "Our DFT code for the forces and phonopy 4.13 for the interpolation, with our own scripts for the force constants and sums", "known_error": "In our tests of r²SCAN, 11 of 136 crystals with a measured structure had an imaginary mode, and in 7 crystals whose lowest mode was at 20i to 73i cm⁻¹, VASP's lay within 9 cm⁻¹ of it."}, "notes": ["The remaining notes are on the crystal's structure and ground state.", "A real form can lie above another if it is made at high pressure or temperature. DFT can also misrank two forms, as r²SCAN puts rutile above anatase, and hcp Co above bcc.", "The gap in r²SCAN+U may be too narrow, but a U on Mo or W can also open a gap in a crystal that is really a metal.", "r²SCAN+U can choose the wrong magnetic order, or give one to a crystal that really has none."], "caution": "Some of these results are doubtful; see the notes after them.", "values": {"conductivity_W_per_m_K": null}, "structure": {"cell": {"a": 9.019}, "sites": [["K", "4a", 0, 0, 0], ["K", "8c", 0.25, 0.25, 0.25], ["Mo", "4b", 0.5, 0.5, 0.5], ["F", "24e", 0.2724, 0, 0]], "relaxed_in": "r²SCAN+U (U = 2.7 eV on Mo)", "starting_structure": "a calculated one from the Materials Project"}, "ground_state": {"method": "r²SCAN+U", "program": "our DFT code", "energy_above_hull_meV_per_atom": 55, "magnetic_order": "ferromagnetic", "kind_of_order_is_decided_in_this_method": false}, "notes_on_the_results": {"notes": ["No conductivity was calculated, since the Boltzmann equation needs every phonon to be real.", "There are imaginary modes at 6 of the 6 wavevectors that were calculated. The lowest calculated mode is 105i cm⁻¹ at Γ. It has 100% of its kinetic energy on F. F moves furthest. So the crystal would distort at 0 K, unless zero-point motion prevents it. Heat can make such a structure stable, which harmonic phonons can't show.", "The remaining notes are on the crystal's structure and ground state.", "The crystal lies 55 meV per atom above another structure of this formula, one from our own calculations in space group P2_1/c.", "The magnetic order is undecided, since the lowest states are too close to rank with confidence.", "The gap depends on the order: in r²SCAN+U and on the same k-points, another state, with opposed spins and no net moment, has a gap that is 0.08 eV wider."]}, "run_times": {"this_property": ["Our DFT code, r²SCAN+U single point, 5 runs (10 atoms, 4×4×4 k-mesh, spin-polarised): 10 to 31 s each on 4 vCPUs (AMD EPYC), summing to 1.9 min.", "Our DFT code, r²SCAN+U single point, 20 runs (spin-polarised): from 15 s (20 atoms, 32 k-points) to 40 s (40 atoms, 16 k-points) on 16 vCPUs (AMD EPYC), summing to 8.9 min.", "Our DFT code, PBEsol+U single point, 2 runs (10 atoms, spin-polarised): 8 s (4×4×4 k-mesh) and 9 s (6×6×6 k-mesh) on 4 vCPUs (AMD EPYC).", "Our DFT code, PBEsol+U relaxation (10 atoms, 4×4×4 k-mesh, spin-polarised, 4 steps): 9 s on 4 vCPUs (AMD EPYC).", "Our DFT code, PBEsol+U single point with band energies, 2 runs (10 atoms, 6×6×6 k-mesh, spin-polarised): 11 s (bands at 16 k-points) and 15 s (bands at 32 k-points) on 4 vCPUs (AMD EPYC).", "Our DFT code, PBEsol+U DFPT permittivity and Born charges with their ground state (10 atoms, 4×4×4 k-mesh, further k-points of its own for the field's response, spin-polarised): 29 s on 4 vCPUs (AMD EPYC).", "phonopy, phonon spectrum and thermal properties from given force constants (10 atoms): 3 s on 4 vCPUs (Intel Xeon).", "phonopy, phonon density of states from given force constants (10 atoms): 2 s on 4 vCPUs (Intel Xeon).", "Together these used 2.6 vCPU-hours."]}}